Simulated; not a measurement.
{"formula": "Cd4Te3S", "space_group": "Pmm2", "property": "point defect", "of": {"defect": "Te on Cd's site", "site": ["Cd", "1a", 0, 0, 0]}, "method": {"name": "HSE06 supercell at one k-point, with the atoms held where r²SCAN+rVV10 left them after a search in PBEsol, and corrected for its size", "program": "VASP 6.6.1, with our DFT code for the band gap and the permittivities, and pydefect 0.10.1 for the correction", "known_error": "This sort of defect wasn't checked systematically, but donors' levels deeper than 0.1 eV were 0.3 eV from measured ones on average, and anion vacancies' 0.5 eV."}, "notes": ["Charges from +4 to −2 were calculated, in a supercell of 48 atoms whose images lie 11.0 Å apart. There, at one mean-value k-point, away from Γ, VASP relaxed 31 defect structures with PBEsol, and then, with r²SCAN+rVV10, the best at each charge that the defect held. A relaxation stops, often at its first step in the second functional, once it is predicted to gain under 4 meV more in the first or 8 meV in the second, and that gain is counted. One that runs out of steps may have up to 50 meV left. The size correction (after Kumagai and Oba) uses a static permittivity of 10.3 to 10.6 by axis. Of three sites it is on the one that is lowest at a charge of +4, by 0.12 and 0.19 eV in PBEsol. Its other charges were started only there, and on another site its levels may differ.", "Only the nearest neighbours are listed, so longer bonds may be left out.", "The remaining notes are on the crystal's structure and ground state.", "Without spin–orbit coupling, a narrow gap in r²SCAN+rVV10 of a compound of Sb, Te, Hg or Tl can be too wide as well as too narrow.", "With spin–orbit coupling a gap in r²SCAN+rVV10 is usually too narrow, so it needn't be nearer the real one than the gap without."], "caution": "Some of these results are doubtful; see the notes after them.", "structure": {"cell": {"a": 4.493, "b": 9.017, "c": 6.305}, "sites": [["Cd", "1a", 0, 0, 0], ["Cd", "1b", 0, 0.5, 0.0561], ["Cd", "2h", 0.5, 0.2697, 0.4989], ["Te", "1c", 0.5, 0, 0.2673], ["Te", "2g", 0, 0.2628, 0.7653], ["S", "1d", 0.5, 0.5, 0.2623]], "relaxed_in": "r²SCAN+rVV10", "starting_structure": "a calculated one, made by putting other elements into a structure from the Materials Project or the Crystallography Open Database and relaxing it with the learned potential PET-OMat"}, "values": {"host_band_gap_eV": 1.35, "stable_charges": [2, 1, 0], "transition_levels": [{"charges": "+2/+1", "above_valence_band_eV": 0.29, "below_conduction_band_eV": 1.06}, {"charges": "+1/0", "above_valence_band_eV": 0.55, "below_conduction_band_eV": 0.8}]}, "ground_state": {"method": "r²SCAN+rVV10", "program": "our DFT code", "energy_above_hull_meV_per_atom": 21, "magnetic_order": "none"}, "notes_on_the_results": {"notes": ["VASP then ran HSE06 on five of the defect's structures and on the perfect cell, with the atoms held. Those are the states that were stable in r²SCAN or might become so, and the hybrid hasn't tested any other charge. The valence-band top is the perfect cell's highest level, moved by r²SCAN's step from its k-point to the true top, and the gap of 1.3 eV is HSE06's by our DFT code. These values leave out spin–orbit coupling, which narrows the ground state's gap by 0.18 eV.", "As the Fermi level rises through the gap, the defect's charge goes from +2 to +1, then 0. (+2/+1) lies 0.29 eV above the valence-band top and 1.06 eV below the conduction-band bottom. (+1/0) lies 0.55 eV above the valence-band top and 0.80 eV below the conduction-band bottom. No negative state was found to be stable in the gap (though the crossing (0/−1) lies only 0.10 eV inside the conduction band).", "Counting from the valence-band top, the study from r²SCAN+rVV10's energies, in the same gap, has (+2/+1) at 0.21 eV; (+1/0) at 0.56 eV; (0/−1) at 1.25 eV.", "At a charge of +2, it has 4 Te at 2.93 to 2.97 Å, where Cd had 4 Te at 2.80 Å. At a charge of +1, with one unpaired electron and 88% of the atoms' spin on two Te, it has 4 Te at 2.92 to 3.33 Å, where Cd had 4 Te at 2.80 Å, and lies 0.6 Å off the site. At a charge of 0, it has 3 Te at 2.90 to 2.99 Å, where Cd had 4 Te at 2.80 Å (of which 1 Te is now 3.66 Å away), and lies 1.1 Å off the site.", "That near the valence-band top, and at so high a charge, (+2/+1) may not lie in the gap at all, given the error of the correction for the cell's size.", "The remaining notes are on the crystal's structure and ground state.", "Another structure of this formula, one from Alexandria in space group Pmn2_1, lies 7 meV per atom below the crystal."]}, "run_times": {"this_property": ["Our DFT code, r²SCAN single point, 2 runs (8 atoms): 12 s (140 k-points) and 21 s (36 k-points) on 4 vCPUs (AMD EPYC).", "Our DFT code, r²SCAN single point with band energies, 4 runs (8 atoms): from 11 s (96 k-points, bands at 4 k-points) to 65 s (96 k-points, bands at 108 k-points) on 4 vCPUs, summing to 2.3 min.", "Our DFT code, HSE06 single point (8 atoms, 72 k-points): 81 s on 16 vCPUs (AMD EPYC).", "Our DFT code, r²SCAN DFPT Γ-point phonons, permittivity and Born charges with their ground state (8 atoms, 96 k-points, 350-point k-mesh for the density and further k-points of its own for the field's response): 9.9 min on 4 vCPUs (Intel Xeon Platinum 8488C).", "pydefect, finite-size charge corrections, 34 runs: 1 to 2 s each on 4 vCPUs (AMD EPYC), summing to 66 s.", "Its runs, timed or not, include those on the perfect crystal, and the semilocal search for the defect's structures."]}}